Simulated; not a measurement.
{"formula": "K2Lu(CO3)(PO4)", "space_group": "P2_1/m", "property": "refractive index and optical absorption", "method": {"name": "r²SCAN by independent particles, moved to HSE06's gap, without excitons, local fields, phonons or spin–orbit coupling", "program": "dft", "known_error": "In our tests on 54 crystals with direct gaps over 1.2 eV, it missed the refractive index measured below the gap by 3% on average, while Abbe numbers were about a quarter too high, and absorption near the edge was often only half the measured."}, "notes": ["r²SCAN puts lutetium's filled 4f level too high, so it may form the valence top here or mix into it, where a real crystal's doesn't.", "The onsets share the error of HSE06's gap. In our tests on 19 crystals other than halides to which it gave over 6 eV, HSE06 missed the measured gap, mostly an edge of absorption, by 0.65 eV on average, and was usually too narrow.", "The remaining notes are on the crystal's structure and ground state.", "The gap in r²SCAN is typically 20 to 30% too narrow, by our tests."], "values": {"refractive_index_at_long_wavelengths": 1.54, "electronic_permittivity": 2.38, "refractive_index_at_589_nm": 1.55, "refractive_index_at_589_nm_by_polarisation": {"along b": 1.52, "at 12° from a": 1.56, "at 12° from c": 1.58}, "birefringence_at_long_wavelengths": 0.065, "birefringence_at_589_nm": 0.068, "abbe_number": 68, "onset_of_direct_absorption_at_1_per_μm_eV": 7.29, "onset_above_band_gap_eV": 1.05, "onset_of_direct_absorption_at_10_per_μm_eV": 8.14, "direct_absorption_at_589_nm_per_μm": 0, "efficiency_of_an_ideal_solar_cell_0.5_μm_thick_by_direct_absorption_percent": 0.0}, "structure": {"cell": {"a": 5.648, "b": 6.985, "c": 9.956, "beta": 89.86}, "sites": [["K", "4f", 0.2552, 0.0196, 0.219], ["Lu", "2e", 0.2075, 0.25, 0.6255], ["C", "2e", 0.2597, 0.25, 0.8937], ["P", "2e", 0.715, 0.25, 0.4343], ["O", "2e", 0.0513, 0.25, 0.838], ["O", "2e", 0.2927, 0.25, 0.0172], ["O", "2e", 0.436, 0.25, 0.8068], ["O", "2e", 0.4413, 0.25, 0.4504], ["O", "2e", 0.8307, 0.25, 0.5754], ["O", "4f", 0.2078, 0.5683, 0.6413]], "relaxed_in": "r²SCAN", "starting_structure": "a calculated one from the Materials Project"}, "ground_state": {"method": "r²SCAN", "program": "dft", "energy_above_hull_meV_per_atom": 42, "magnetic_order": "none"}, "notes_on_the_results": {"notes": ["Every transition is moved up by 1.19 eV, which makes the least direct gap 6.30 eV, as in HSE06. The band gap in HSE06 is 6.23 eV, and without phonons nothing is absorbed between the two.", "The transition across r²SCAN's least direct gap, at Γ, is forbidden or nearly so: its Kane energy 2|p|²/m is under 0.01 eV. The first transition at that point whose mean Kane energy is 1 eV or more lies 1.63 eV higher.", "Direct absorption that is under 1 per μm, but can still matter in a thick piece, begins at the least direct gap of 6.30 eV.", "Some polarisation reaches 1 per μm at 7.22 eV, and at 7.34 eV all of them do, a spread of 0.12 eV. The first polarisation lies at 19° from a and the last along b, 90° apart.", "Up to 13 eV, the mean ε₂, smoothed by 0.1 eV, has peaks of 2.7 at 8.9 eV and 2.1 at 10.8 eV."]}, "run_times": {"this_property": ["HSE06 single point with band energies (24 atoms, 18 k-points, bands at 6 k-points): 30 s on 16 vCPUs (Intel Xeon).", "r²SCAN single point with independent-particle optics (24 atoms, 48 k-points, 24-point k-mesh for the optics, 184 bands, k·p interpolation between the k-points): 2.3 min on 4 vCPUs (Intel Xeon).", "r²SCAN single point with independent-particle optics (24 atoms, 48 k-points, 1 k-point for the optics, 59 empty bands): 69 s on 4 vCPUs (Intel Xeon).", "Together these used 22 vCPU-minutes."]}}